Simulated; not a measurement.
{"formula": "Sb3Se4", "space_group": "R-3m", "property": "relaxed structure and formation energy", "method": {"name": "r²SCAN+rVV10", "program": "dft", "known_error": "On layered crystals in our tests, it missed measured formation enthalpies by 0.08 eV per atom and volumes by 1.9% on average. Its competing phases and elements may have used one too. Put on one zero, their energies agreed within 0.13 meV per atom in nine of ten, but about one magnetic run in fifty ended in another state."}, "notes": ["A learned potential took the relaxation's first steps, and DFT finished it. No distortion of lower symmetry was looked for, except any that an order of spins or orbitals brings, so the crystal may be unstable against one.", "The values with spin–orbit coupling rest on a further run, with no atom moved. All the others leave it out.", "The hull is built from a list of measured and predicted phases of these elements, in the same method. Most of those were relaxed by a learned potential and then loosely by DFT, which in a few left the potential's cell as it was.", "The states at the Fermi level are averaged over about 0.1 eV.", "A label such as Sb1 counts that element's sites, in the structure's order.", "The formation energy is relative to rhombohedral Sb and trigonal Se.", "Our list of phases has no other structure of this formula, so none was compared."], "caution": "Some of these results are doubtful; see the notes after them.", "values": {"formation_energy_eV_per_atom": -0.172, "energy_above_hull_meV_per_atom": 103, "cohesive_energy_eV_per_atom": 2.91, "band_gap_eV": 0.0, "states_at_fermi_level_per_eV_per_atom": 0.42, "unenhanced_sommerfeld_coefficient_mJ_per_K2_per_mol_of_atoms": 0.99, "density_g_per_cm3": 5.97, "volume_Å3_per_atom": 27.05, "magnetic_order": "none", "formation_energy_with_spin_orbit_eV_per_atom": -0.169, "band_gap_with_spin_orbit_eV": 0.0, "states_at_fermi_level_with_spin_orbit_per_eV_per_atom": 0.44, "dimensions_of_bonding": 2, "is_polar": false, "nearest_neighbours_Å": {"Sb–Se": 2.79}, "neighbours": {"Sb1": "6 Se at 2.91 Å [SbSe₆ octahedron]", "Sb2": "6 Se (3 at 2.79 and 3 at 3.07 Å)", "Se1": "3 Sb at 2.79 Å", "Se2": "6 Sb (3 at 2.91 and 3 at 3.07 Å)"}, "lowest_mixture_of_other_formulas": [{"formula": "Sb2Se3", "space_group": "Pnma", "share_of_atoms": 0.952, "formation_energy_eV_per_atom": -0.289, "structure_is_from": "the Materials Project"}, {"formula": "Sb", "share_of_atoms": 0.048}], "energy_above_that_mixture_meV_per_atom": 103}, "structure": {"cell": {"a": 4.199, "c": 37.201}, "sites": [["Sb", "3a", 0, 0, 0], ["Sb", "6c", 0, 0, 0.4272], ["Se", "6c", 0, 0, 0.1311], ["Se", "6c", 0, 0, 0.2902]], "relaxed_in": "r²SCAN+rVV10", "before_relaxation": {"source": "a guess, made by putting other elements into another crystal's structure, and relaxing or resizing it with learned potentials", "space_group": "R-3m", "cell": {"a": 4.2, "c": 37.978}, "sites": [["Sb", "3a", 0, 0, 0], ["Sb", "6c", 0, 0, 0.4255], ["Se", "6c", 0, 0, 0.1298], ["Se", "6c", 0, 0, 0.2903]]}}, "notes_on_the_results": {"notes": ["In a separate calculation of its elastic constants at 0 K, a strain lowered the structure's energy, so it came out mechanically unstable. These values are for it undistorted.", "The strongest bonds, judged by their lengths, form layers, and the shortest contact between those is Se–Se at 3.59 Å.", "The relaxed crystal is itself among the listed phases, one built by analogy with a form of Bi₃Se₄.", "No lower state came from starting with parallel or opposed spins. The first, coarse run had moments, which died in the relaxation."]}, "run_times": {"relaxation_and_ground_state": ["The learned potential PET-MAD, first guess at the structure, which DFT may not use (7 atoms): 12 s on 4 vCPUs (AMD EPYC).", "r²SCAN+rVV10 single point, 5 runs (7 atoms): from 6 s (200 k-points, light settings) to 13 s (196 k-points, spin-polarised, light settings) on 4 vCPUs (AMD EPYC), summing to 45 s.", "r²SCAN+rVV10 single point, 3 runs (14 atoms, spin-polarised, light settings): from 7 s to 14 s (both of those: 100 k-points) on 16 vCPUs (AMD EPYC), summing to 31 s.", "r²SCAN+rVV10 relaxation, 3 runs (7 atoms): from 16 s (256 k-points, spin-polarised, 8 steps) to 16 s (578 k-points, 7 steps) on 16 vCPUs (AMD EPYC), summing to 48 s.", "r²SCAN+rVV10 single point with band energies (7 atoms, 338 k-points, bands at 144 k-points): 9 s on 16 vCPUs (AMD EPYC).", "r²SCAN+rVV10 single point with density of states (7 atoms, 98 k-points, 784-point k-mesh for the density of states): 10 s on 4 vCPUs (AMD EPYC).", "r²SCAN+rVV10+SOC single point with density of states (7 atoms, 98 k-points, 784-point k-mesh for the density of states): 13 s on 16 vCPUs (AMD EPYC).", "Together these used 31 vCPU-minutes."]}}